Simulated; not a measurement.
{"material": "amorphous In₆₇Sn₃₃ oxide", "family": "amorphous oxide semiconductors", "design": {"base": "In", "second": "Sn", "second_percent": 33, "third": null, "third_percent": 0, "fourth": null, "fourth_percent": 0}, "nominal_atomic_percent": {"In": 25.14, "O": 62.48, "Sn": 12.38}, "method": "One cell of this glass, which learned potentials quenched from the melt and DFT then relaxed. One cell's values scatter about the glass's. Springs kept the hot anions from pairing. So fast a quench leaves more disorder than a real glass has, and the composition may really crystallise or unmix. VASP then calculated the cells in r²SCAN+rVV10 at one k-point, without spin. A cell counts as relaxed if no force is over 0.15 eV/Å. A learned potential proposes how the ions follow a strain or a field, and directions in which it slides are pinned. That can leave one cell's modulus a fifth too high. The moduli are Voigt's averages, an upper bound. Neighbours are counted within 1.32 times the cation's usual distance to its three nearest anions, and their means are over the cations. The mean bond length averages each kind of bond's median. The formation energy is from the elements' crystals and molecules, whose runs had their own cutoff and k-meshes, with no correction. The electrons' responses are plain r²SCAN's. ε∞ is from our DFT code, by perturbation theory on a 3×3×3 mesh, with the cells as VASP had relaxed them. The ions' part of κ is VASP's, with Born charges from a finite field at one k-point. The spectrum is VASP's, of independent electrons on a 3×3×3 mesh, with the empty bands raised by HSE06's shift. Tauc's line is fitted where α is 30,000 to 200,000 per cm, and no gap is given where it ends well below the cells' lowest transitions. The index is at 633 nm, from our DFT code's ε∞, with that spectrum's dispersion.", "check_against_measurements": {"summary": "Against measurements on dense films and bulk glasses of oxides and oxynitrides, this method's mean error, and its root-mean-square error in a change, were: density 1% low and 5% (45 cases); Young's modulus 18% low and 21% (29 cases); index 1% high and 3% (34 cases); dielectric constant κ 3% low and 37% (76 cases); Tauc gap 13% low and 23% (31 cases, and 1 with no value). Over amorphous materials of all sorts, they were 1% high and 2% for 50 bond lengths, and 1% high and 13% for 53 coordination numbers. No formation energy or thermal conductivity was compared. Those cases had ε∞ from VASP's finite field at one k-point, so the index and κ with our DFT code's ε∞ haven't been compared with measurements.", "properties": {"density": {"bar": "met", "least_change_taken_as_resolved": "12%"}, "Young's modulus": {"bar": "missed, with an error in a change of 21% (23% among films), against a bar of 11% and 64% for predicting no change", "least_change_taken_as_resolved": "26%"}, "refractive index": {"bar": "missed, with an error in a change of 4.1% among films, against a bar of 3.5% and 19% for predicting no change", "least_change_taken_as_resolved": "7%"}, "dielectric constant κ": {"bar": "missed, with an error in a change of 37% (45% among films), against a bar of 15% and 90% for predicting no change", "least_change_taken_as_resolved": "57%"}, "mean bond length": {"bar": "missed, with an error in a change of 2.7% among films, against a bar of 2% and 22% for predicting no change", "least_change_taken_as_resolved": "4%"}, "mean coordination number": {"bar": "missed, with an error in a change of 13% (15% among films), against a bar of 10% and 69% for predicting no change", "least_change_taken_as_resolved": "17%"}}}, "atoms_in_the_cell": {"In": 26, "O": 65, "Sn": 13}, "density_g_per_cm3": 6.851, "mean_coordination": 5.769, "mean_bond_length_angstrom": 2.134, "formation_energy_ev_per_atom": -1.772, "static_dielectric_constant": 19.23, "refractive_index": 2.206, "electronic_dielectric_constant": 4.538, "hse06_gap_between_levels_at_gamma_ev": 1.871, "failures": ["It gave no elastic constants. They came out unstable, which this method's noise can cause."], "structure_from_the_learned_potential": {"cubic_cell_side_angstrom": 11.063, "positions_angstrom": {"In": [[5.449, 10.504, 6.773], [3.091, 10.31, 10.484], [0.574, 9.333, 1.97], [5.595, 3.364, 6.724], [3.465, 7.118, 1.836], [3.371, 10.197, 3.353], [2.356, 4.101, 0.811], [5.249, 4.776, 10.343], [1.403, 1.397, 1.493], [0.266, 0.584, 4.816], [7.577, 2.599, 9.836], [4.957, 4.118, 3.478], [0.958, 1.241, 8.393], [2.1, 7.01, 4.797], [10.782, 6.053, 2.041], [1.702, 7.13, 10.04], [9.311, 3.537, 7.071], [5.374, 1.777, 1.348], [7.77, 1.789, 4.461], [10.975, 6.796, 7.113], [9.016, 7.759, 0.191], [8.046, 7.73, 7.637], [2.339, 4.649, 7.931], [3.05, 1.52, 5.753], [4.014, 1.987, 9.068], [8.16, 3.685, 1.777]], "O": [[9.509, 1.259, 5.743], [0.907, 2.999, 10.9], [8.314, 10.435, 2.839], [4.869, 1.397, 7.159], [7.577, 8.088, 9.762], [9.926, 6.994, 4.707], [5.42, 9.866, 10.296], [9.004, 9.148, 6.1], [7.233, 8.295, 3.973], [1.256, 8.231, 6.265], [3.922, 7.538, 5.615], [4.048, 5.988, 3.544], [9.114, 10.135, 10.787], [9.788, 5.628, 0.248], [1.072, 3.299, 2.503], [1.121, 2.446, 5.45], [7.147, 0.736, 0.402], [3.486, 8.215, 11.012], [7.149, 9.727, 7.868], [1.405, 0.139, 6.563], [9.043, 2.036, 2.823], [7.039, 0.198, 5.6], [3.722, 10.428, 5.516], [2.793, 6.655, 8.344], [2.506, 2.606, 7.741], [4.386, 2.933, 5.023], [0.895, 0.212, 10.249], [5.778, 3.25, 8.895], [8.97, 5.86, 6.848], [2.15, 8.324, 3.056], [8.656, 4.187, 9.035], [9.917, 4.012, 5.069], [7.525, 3.361, 5.954], [3.904, 1.245, 11.0], [10.234, 10.948, 8.123], [3.329, 4.134, 9.964], [0.53, 5.509, 8.996], [7.726, 0.916, 8.664], [4.345, 4.98, 7.004], [4.021, 3.385, 1.78], [6.612, 5.461, 4.304], [4.827, 8.52, 3.045], [2.105, 0.775, 3.671], [4.335, 8.96, 7.786], [10.792, 2.899, 8.335], [1.121, 5.734, 3.48], [6.531, 2.78, 2.982], [9.985, 8.016, 8.575], [3.042, 0.077, 8.579], [1.756, 6.114, 0.873], [9.226, 2.574, 0.19], [6.355, 7.239, 6.464], [5.594, 6.521, 9.193], [7.009, 8.453, 1.052], [9.862, 8.002, 2.18], [6.561, 3.543, 0.396], [5.222, 0.064, 2.628], [2.352, 10.481, 1.402], [10.937, 9.799, 3.992], [5.155, 6.269, 0.799], [10.829, 0.197, 1.73], [0.153, 8.36, 0.019], [8.968, 5.22, 2.815], [1.581, 8.988, 8.946], [1.272, 5.339, 6.095]], "Sn": [[9.005, 0.684, 1.304], [9.238, 8.79, 4.126], [8.606, 10.949, 6.938], [10.831, 9.706, 9.55], [2.478, 9.583, 7.189], [6.51, 9.604, 2.569], [8.582, 5.506, 4.801], [0.761, 4.03, 4.426], [10.45, 4.062, 10.032], [7.294, 10.351, 9.854], [4.587, 6.932, 7.482], [5.561, 7.172, 4.505], [5.598, 7.886, 10.688]]}}, "structure_relaxed_by_dft": {"cubic_cell_side_angstrom": 11.051, "positions_angstrom": {"In": [[5.444, 10.482, 6.783], [3.096, 10.294, 10.457], [0.572, 9.323, 1.973], [5.592, 3.374, 6.705], [3.452, 7.114, 1.84], [3.364, 10.182, 3.353], [2.339, 4.105, 0.816], [5.224, 4.769, 10.354], [1.427, 1.375, 1.453], [0.259, 0.591, 4.803], [7.557, 2.605, 9.814], [4.96, 4.128, 3.469], [0.976, 1.236, 8.373], [2.087, 6.992, 4.796], [10.746, 6.062, 2.061], [1.704, 7.122, 10.032], [9.332, 3.454, 7.029], [5.362, 1.78, 1.349], [7.75, 1.765, 4.446], [10.967, 6.772, 7.135], [9.022, 7.743, 0.169], [8.037, 7.712, 7.633], [2.329, 4.638, 7.914], [3.057, 1.511, 5.737], [4.019, 1.989, 9.051], [8.156, 3.684, 1.773]], "O": [[9.49, 1.286, 5.771], [0.891, 2.996, 10.891], [8.3, 10.453, 2.854], [4.895, 1.398, 7.14], [7.558, 8.055, 9.759], [9.918, 6.976, 4.674], [5.405, 9.863, 10.277], [9.006, 9.133, 6.101], [7.216, 8.301, 3.978], [1.235, 8.21, 6.263], [3.905, 7.548, 5.617], [4.032, 5.989, 3.551], [9.11, 10.125, 10.779], [9.768, 5.61, 0.249], [1.111, 3.259, 2.505], [1.114, 2.435, 5.466], [7.132, 0.722, 0.417], [3.485, 8.2, 10.998], [7.149, 9.707, 7.875], [1.394, 0.125, 6.55], [9.049, 2.043, 2.83], [7.032, 0.167, 5.583], [3.726, 10.406, 5.512], [2.772, 6.652, 8.322], [2.526, 2.601, 7.713], [4.351, 2.962, 5.012], [0.912, 0.219, 10.241], [5.763, 3.263, 8.886], [8.964, 5.869, 6.848], [2.136, 8.31, 3.063], [8.662, 4.15, 8.979], [9.928, 4.012, 5.06], [7.522, 3.367, 5.923], [3.88, 1.257, 10.994], [10.218, 10.948, 8.127], [3.302, 4.148, 9.949], [0.521, 5.509, 8.991], [7.716, 0.913, 8.656], [4.338, 4.98, 6.994], [4.04, 3.417, 1.754], [6.595, 5.466, 4.303], [4.821, 8.518, 3.04], [2.104, 0.763, 3.671], [4.329, 8.947, 7.801], [10.834, 2.911, 8.31], [1.127, 5.712, 3.461], [6.522, 2.768, 2.979], [9.971, 8.011, 8.598], [3.057, 0.082, 8.555], [1.747, 6.117, 0.877], [9.211, 2.558, 0.179], [6.34, 7.244, 6.462], [5.561, 6.511, 9.195], [6.995, 8.491, 1.039], [9.829, 8.006, 2.167], [6.561, 3.545, 0.393], [5.208, 0.076, 2.634], [2.366, 10.451, 1.395], [10.913, 9.798, 3.986], [5.162, 6.268, 0.82], [10.828, 0.2, 1.719], [0.166, 8.354, 0.026], [8.948, 5.212, 2.822], [1.583, 8.985, 8.933], [1.28, 5.323, 6.083]], "Sn": [[9.003, 0.694, 1.31], [9.226, 8.773, 4.125], [8.595, 10.928, 6.936], [10.827, 9.703, 9.548], [2.474, 9.559, 7.166], [6.502, 9.614, 2.573], [8.569, 5.49, 4.814], [0.783, 4.009, 4.414], [10.435, 4.051, 10.009], [7.288, 10.339, 9.861], [4.573, 6.924, 7.478], [5.546, 7.176, 4.508], [5.587, 7.879, 10.682]]}}, "run_times": ["melt and quench on the learned potential PET-MAD-S 1.6, 2 runs (96 atoms): 6,266 to 13,411 s each on 4 vCPUs (Intel Xeon).", "r²SCAN response to a field in our DFT code, 4 runs (96 to 104 atoms): 28 to 35 s each on one H100."]}